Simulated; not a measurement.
{"subject": "Diffusion of one S adatom on Co(10-10)", "series": ["Adatoms on Co(10-10), in which the adatom changes", "S adatoms on metals' hcp (10-10) faces, in which the substrate's metal changes"], "substrate": "The cell has Co₆₄ and one adatom, in 10.06 × 8.18 Å at 90°, and is 23.1 Å high. It was cut from the hcp crystal (a = 2.516 Å in RPBE, and r²SCAN+rVV10's c/a of 1.626), with close-packed rows along x, and its lowest 24 atoms are held. In RPBE the slab's moments of over 0.3 μB are all parallel. The clean slab was relaxed in each semilocal method, also from one random shake, which found nothing lower by over 0.02 eV. No other reconstruction was tried, whatever the real face does.", "method": {"RPBE": "Plane-wave PAW in the DFT code, with a cutoff of 420 eV (the middle of a smooth one), 3 × 4 k-points shifted off Γ, Gaussian smearing of 0.15 eV extrapolated to zero, and a dipole correction. Spin is collinear, with a free moment. Each site and saddle is converged to 0.03 eV/Å on DFT's own forces, and each saddle's DFT curvature along its path is negative or nearly zero, unless a doubt says otherwise. Forces had an SCF tolerance of 1e-6 eV an atom, which is looser than the default. Each energy had the default, and the program's search for lower electronic states. In a magnetic slab that search keeps the order of the slab's moments.", "r²SCAN+rVV10": "Converged in the same way at its own lattice constant (-2.1%), with a cutoff of 510 eV. Its points began at RPBE's, and it had no search of its own for other sites or paths.", "search": "The learned potential PET-OMat-S v1.0.0, corrected to this case's 14 RPBE points, proposed the structures. From 8 unlike places it found 2 sites and traced 3 paths between sites. Exchange with the surface's atoms isn't covered. Every energy here is DFT's, but which sites a saddle joins, and the stability of each point in other directions, rest on that corrected potential.", "left_out": "The energies have no zero-point or thermal part, and no spin–orbit coupling. The cell is neutral, and the surface has no defects but those named."}, "known_errors": ["Against 87 measured barriers on flat faces, mostly of metals, r²SCAN+rVV10's median error is 26% (0.08 eV), more often too high than too low, which misses our mark of 20%. Between cases that share an adatom or a substrate and differ by over 0.1 eV, it has the right order in 169 of 186 pairs, with a mean error of 47% of the mean difference. The measurements have errors too, and those of different laboratories sometimes differ severalfold. On the 67 that all three have, the median errors are 25% in r²SCAN+rVV10, 26% in PBEsol and 19% in RPBE.", "Against 26 measured adsorption energies of metal atoms, nearly all on metals, r²SCAN+rVV10's median error is 26% (0.53 eV; always guessing the measured median gives 15%), and it binds too strongly in 21. That misses our mark of 10%.", "A harder search from other starts, begun on another potential, was made for 24 random cases of this sort. It changed none of 31 barriers by over 0.03 eV, and 2 more had a value in only one of the searches. Rearranged structures are only met by chance, and it met one over 0.1 eV below the usual search's lowest in 1 of those cases. In one its lowest site was 1.6 eV (20%) higher.", "In 15 random cases on flat metals, two more layers with a finer k-mesh and more vacuum changed barriers by a mean of 0.01 eV (2% of their mean size) and at most 0.03 eV, and adsorption energies by a mean of 0.04 eV (1% or less of their mean size) and at most 0.14 eV. In 1 case the larger cell gave no barrier. In one more the two cells' lowest sites were unlike structures, 2.8 eV apart.", "In 11 random cases on flat metals, a wider cell changed barriers by a mean of 0.01 eV (3% of their mean size) and at most 0.07 eV, and adsorption energies by a mean of 0.04 eV (1% of their mean size) and at most 0.11 eV. In one more the two cells' lowest sites were unlike structures, 1.1 eV apart."], "meanings": "An adsorption energy is from the clean slab and the free atom, and is negative where the atom binds. A barrier for hopping is the highest saddle on the lowest route that was found from the adatom's lowest site to a copy of it, less that site's energy. A structure counts as rearranged, and not as a site, if an atom of the slab has left its place, or if the adatom lies over 2 Å below where it would touch the slab from above (by covalent radii).", "energies_eV": {"barrier for hopping, in the easiest direction": {"RPBE": 0.349, "r²SCAN+rVV10": 0.277}, "barrier for hopping, in any other direction": {"RPBE": 0.608, "r²SCAN+rVV10": 0.66}, "adsorption energy": {"RPBE": -4.925, "r²SCAN+rVV10": -5.514}}, "rates_per_second": {"about": "At 25, 100, 250 and 400 °C, for crossing one copy of that saddle from the site that its barrier counts from, by transition-state theory with no tunnelling or recrossing. Every method takes RPBE's prefactors, which treat the adatom alone, on a held slab, as a quantum harmonic oscillator. The prefactors haven't been checked against measurements, and an error of 0.1 eV in a barrier changes a rate 49-fold at 25 °C and 5.6-fold at 400 °C.", "hopping, in the easiest direction": {"prefactor": "3.7e12, 3.7e12, 3.7e12, 3.7e12 (from vibrations of 5.1, 5.1 and 8.6 THz at the site, and 6.5 and 9.1 THz across the saddle)", "RPBE": "4.7e6, 7.2e7, 1.6e9, 9.1e9", "r²SCAN+rVV10": "7.8e7, 6.8e8, 8.0e9, 3.2e10"}, "hopping, in any other direction": {"prefactor": "3.4e12, 3.4e12, 3.4e12, 3.4e12 (from vibrations of 5.1, 5.1 and 8.6 THz at the site, and 6.6 and 9.8 THz across the saddle)", "RPBE": "1.8e2, 2.1e4, 4.8e6, 9.6e7", "r²SCAN+rVV10": "2.4e1, 4.2e3, 1.5e6, 3.9e7"}}, "routes_in_RPBE": {"barrier for hopping, in the easiest direction": "The route runs along the close-packed rows. On the corrected potential the route has 2 moves, of 1.6 and 1.6 Å, and advances by (-2.5, 0.0) Å.", "barrier for hopping, in any other direction": "The route runs across the close-packed rows. On the corrected potential the route has 3 moves, of 1.6, 2.2 and 1.6 Å, and advances by (0.0, -4.1) Å."}, "sites_and_saddles_in_RPBE": {"lowest site": {"place": "a long bridge, in the trough", "nearest_neighbours_A": "2 Co at 2.24, 2 Co at 2.32", "height_over_the_clean_slab's_outermost_atom_A": 1.18, "most_displaced_atom_of_the_slab": "Co, by 0.08 Å", "adatom's_Bader_charge_e": -0.68, "adatom's_Hirshfeld_moment_muB_along_the_top_layer's": 0.06, "change_in_the_work_function_eV": 0.07, "atoms_around_the_adatom_A": "S 0.00 0.00 0.00; Co 1.34 0.00 -1.80; Co -1.34 0.00 -1.80; Co 0.00 2.02 -1.13; Co 0.00 -2.03 -1.13; Co -2.54 2.08 -1.18; Co 2.54 2.08 -1.18; Co -2.54 -2.08 -1.18; Co 2.54 -2.08 -1.18; Co 0.00 0.00 -3.97; Co -1.26 -2.04 -3.26; Co -1.26 2.04 -3.26; Co 1.26 -2.04 -3.26; Co 1.26 2.04 -3.26"}, "saddle of the hop in the easiest direction": {"energy_over_the_lowest_site_eV": 0.349, "place": "0.8 Å from a hollow of the trough", "nearest_neighbours_A": "1 Co at 2.17, 1 Co at 2.18", "height_over_the_clean_slab's_outermost_atom_A": 1.31, "most_displaced_atom_of_the_slab": "Co, by 0.13 Å", "adatom's_Bader_charge_e": -0.66, "adatom's_Hirshfeld_moment_muB_along_the_top_layer's": 0.11, "change_in_the_work_function_eV": 0.13, "adatom's_rough_share_of_the_motion_along_the_path": 0.91, "atoms_around_the_adatom_A": "S 0.00 0.00 0.00; Co 0.70 1.58 -1.30; Co -0.68 -0.62 -1.98; Co -1.83 1.42 -1.20; Co 1.90 -0.55 -1.88; Co 0.64 -2.62 -1.27; Co -1.90 -2.65 -1.31; Co -0.61 1.47 -3.38; Co -3.17 -0.58 -1.95; Co 3.20 1.51 -1.32; Co -0.61 3.52 -1.94; Co 1.92 1.48 -3.40; Co 0.65 -0.57 -4.10"}, "saddle of the hop in another direction": {"energy_over_the_lowest_site_eV": 0.608, "place": "a short bridge, on a row", "nearest_neighbours_A": "2 Co at 2.14", "height_over_the_clean_slab's_outermost_atom_A": 1.76, "most_displaced_atom_of_the_slab": "Co, by 0.11 Å", "adatom's_Bader_charge_e": -0.58, "adatom's_Hirshfeld_moment_muB_along_the_top_layer's": 0.23, "change_in_the_work_function_eV": 0.34, "adatom's_rough_share_of_the_motion_along_the_path": 0.95, "atoms_around_the_adatom_A": "S 0.00 0.00 0.00; Co 1.32 0.00 -1.68; Co -1.32 0.00 -1.68; Co 0.00 -2.05 -2.36; Co 0.00 2.05 -2.36; Co 0.00 0.00 -3.81; Co 2.52 -2.04 -2.41; Co 2.52 2.04 -2.41; Co -2.52 -2.04 -2.41; Co -2.52 2.04 -2.41; Co 3.78 0.00 -1.79; Co -3.78 0.00 -1.79"}, "other site 1": {"energy_over_the_lowest_site_eV": 0.172, "place": "0.9 Å from a hollow of the trough", "nearest_neighbours_A": "2 Co at 2.21, 1 Co at 2.23", "height_over_the_clean_slab's_outermost_atom_A": 1.43, "most_displaced_atom_of_the_slab": "Co, by 0.10 Å", "adatom's_Bader_charge_e": -0.63, "adatom's_Hirshfeld_moment_muB_along_the_top_layer's": 0.12, "change_in_the_work_function_eV": 0.2, "atoms_around_the_adatom_A": "S 0.00 0.00 0.00; Co 1.29 -1.18 -1.35; Co -1.29 -1.18 -1.35; Co 0.00 0.97 -2.01; Co 2.54 0.92 -2.07; Co -2.54 0.92 -2.07; Co 1.27 2.99 -1.42; Co -1.27 2.99 -1.42; Co 0.00 -1.12 -3.48; Co 0.00 -3.17 -2.06; Co 3.77 -1.13 -1.44; Co -3.77 -1.13 -1.44"}}, "clean_surface": {"work_function_eV": {"RPBE": 4.54, "r²SCAN+rVV10": 4.82}, "top_layer's_d_band_centre_from_the_Fermi_level_eV": {"RPBE": {"Co": -1.37}}, "largest_Hirshfeld_moment_of_an_atom_muB": {"RPBE": 1.88, "r²SCAN+rVV10": 1.96}}, "free_atom": {"moment_muB": {"RPBE": 2.0, "r²SCAN+rVV10": 2.0}}, "run_times": ["r²SCAN+rVV10 relaxation of a bulk metal in the DFT code (2 atoms): 14 s on 8 vCPUs (AMD EPYC).", "r²SCAN+rVV10 relaxation of a clean slab (64 atoms): 392 s on 16 vCPUs (AMD EPYC).", "RPBE relaxation of a bulk metal in the DFT code (2 atoms): 13 s on 8 vCPUs (AMD EPYC).", "RPBE relaxation of a clean slab, 2 runs (64 atoms): 38 to 169 s each on 16 vCPUs (AMD EPYC).", "search for sites and paths on the learned potential PET-OMat-S v1.0.0 (65 atoms): 57 s on 8 vCPUs (AMD EPYC).", "RPBE single points that steer the search in the DFT code, 3 runs (65 atoms): 12 to 16 s each on one H100.", "search for sites and paths on the learned potential PET-OMat-S v1.0.0, corrected to the DFT points so far, 3 runs (65 atoms): 88 to 123 s each on 8 vCPUs (AMD EPYC, Intel Xeon).", "RPBE points that settle a minimum, and its search for lower states, in the DFT code, 2 runs (65 atoms): 27 to 37 s each on one H100.", "RPBE points that settle a saddle, and its search for lower states, in the DFT code, 2 runs (65 atoms): 26 s each on one H100.", "RPBE single point of a clean slab, with the search for lower states, in the DFT code (64 atoms): 175 s on 16 vCPUs (AMD EPYC).", "RPBE states of a free atom in the DFT code (1 atoms): 31 s on 8 vCPUs (AMD EPYC).", "RPBE single points for the adatom's vibrations in the DFT code, 3 runs (65 atoms): 23 to 31 s each on one H100.", "r²SCAN+rVV10 single point of a clean slab, with the search for lower states, in the DFT code (64 atoms): 408 s on 16 vCPUs (AMD EPYC).", "r²SCAN+rVV10 states of a free atom in the DFT code (1 atoms): 369 s on 8 vCPUs (AMD EPYC).", "r²SCAN+rVV10 points that settle a minimum, and its search for lower states, in the DFT code, 2 runs (65 atoms): 43 to 44 s each on one H100.", "r²SCAN+rVV10 points that settle a saddle, and its search for lower states, in the DFT code, 2 runs (65 atoms): 41 to 51 s each on one H100."]}